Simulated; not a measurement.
{"material": "amorphous SiO₂/largely crystalline HfO₂ with an oxide layer of 50% C and 50% Sr", "family": "dipole layers between amorphous silica and largely crystalline hafnia", "design": {"dopant": "C", "codopant": "Sr", "share": 50}, "added_cations_1e14_per_cm2": {"C": 3.63, "Sr": 3.63}, "method": "Learned potentials made this structure. NEP89 quenched the two films, and PET-MAD relaxed them, and then, with every mass set to 25 u, melted the middle of the stack at 5000 K, held it at 3200 K for 4.5 ps, cooled it to 1400 K in 9 ps and then to 100 K, and relaxed it. r²SCAN at 500 eV (PAW, Γ point, dipole correction) then relaxed it for up to 12 steps, towards 0.12 eV/Å. Atoms tagged 0 stayed where the potentials put them, and those tagged 2 moved as one body. The undoped stacks' and crystalline oxides' values were calculated beforehand in the DFT code, with the same PAW files. A threshold shift is the vacuum step of a blank, which is the same stack with a layer of HfO₂, less this stack's. In trials with C alone, no chain of bonds joined the silica to the hafnia in 12 of 16 cells. The shift of such a cell is that of two separate faces with the oxide between them, and not of a bonded gate stack. About half of the carbon was free CO₂.", "check_against_measurements": "This method missed its check: for six elements, differences between mean shifts were 0.32 V off, where 0.25 was allowed and predicting no change gives 0.44. That supports a large change's direction, and not its size. The other quantities are unchecked. No measured shift was compared for C. Measured with Sr alone, in other stacks: the most negative of five caps of unknown dose (Kirsch et al., Applied Physics Letters, 2008), whose shifts were 0.25 to 0.6 V in size (Sivasubramani et al., VLSI Symposium 2007).", "limits": "There is no silicon channel, gate metal or fixed charge, and the layer was put at the interface by hand. The potentials have no explicit long-range electrostatics. PET-MAD's energies favour large dipoles more than r²SCAN's do, so it probably exaggerates differences between layers. The slab's free faces can set its gap. The melt's height is fixed by an assumed volume for each oxide, which the added thickness mostly repeats.", "note": "This is one small glass. Its step scatters from glass to glass by 0.6 to 1.2 V, depending on the layer, so only the mean of many is a prediction. A state's shares are as the DFT code divides it among the atoms, and another division would give other shares.", "zero_of_the_shifts": "The blank only adds HfO₂ to HfO₂, which should shift nothing, yet its vacuum step lies 0.26 ± 0.05 V from that of the stack with no layer, for an unknown cause. So the zero of these shifts is unsure by about that much, and those from the blank were mostly more negative than the measured ones.", "threshold_shift_of_all_cells_V": {"mean": -0.908, "standard_error": 0.102, "cells": 125, "mean_from_the_stack_with_no_layer": -0.639}, "r2SCAN": {"vacuum_step_hafnia_less_silica_eV": -0.138, "slab_gap_eV": 4.032, "highest_filled_state_shares": {"O": 0.93, "Si": 0.0, "Hf": 0.05, "Sr": 0.02, "C": 0.0}, "lowest_empty_state_shares": {"O": 0.71, "Si": 0.27, "Hf": 0.0, "Sr": 0.01, "C": 0.01}, "threshold_shift_V": -0.917, "largest_force_left_eV_per_angstrom": 0.447, "dopants": {"C": {"effective_coordination_number": 2.67, "oxygen_bond_angstrom": 1.252, "share_of_its_oxygens_on_Si": 0.0, "share_of_its_oxygens_on_Hf": 0.64}, "Sr": {"effective_coordination_number": 5.43, "oxygen_bond_angstrom": 2.537, "share_of_its_oxygens_on_Si": 0.0, "share_of_its_oxygens_on_Hf": 0.84}}, "Si_O_Si_bridges": 48, "oxygens_on_one_Si": 0, "O_O_bonds": 0}, "structure_from_the_learned_potentials": {"cell_angstrom": [10.5, 10.5, 30.0], "elements": "O Si O O O Si Si Si Si O O Si O O Si O O Si O O O Si O O O O O Si Si Si O O O O O Si O Si O Si O O O Si Si O O O Si Si O O Si O Si O O O O O O Si O O Si O O O O O O Si Hf O O Hf O Hf O Hf O O Hf O Hf O O O O O Hf Hf Hf O O Hf O O O Hf O Hf O Hf O O O O Hf Hf Hf Hf O Hf O O O Hf O O O O O Hf O Hf O O O O Hf O O O O Hf O O O O O Hf O O Sr O O Sr C O O O Sr O O O C O O O O C C Sr", "tags": "00010110100001111010110111100011010001011100000110011110100001100101011122221121112222111111222122112222111122111222211221212211111221112122221111111111111111111111", "positions_angstrom": [[9.705, 2.914, 5.395], [5.353, 4.503, 6.805], [2.316, 9.972, 5.919], [6.13, 3.708, 10.715], [0.91, 6.389, 7.735], [9.202, 6.24, 11.929], [5.254, 10.434, 11.81], [0.956, 6.766, 6.136], [1.605, 7.015, 11.763], [6.154, 0.969, 8.001], [7.594, 1.298, 5.833], [10.492, 2.656, 8.545], [0.578, 3.699, 7.449], [7.66, 8.63, 10.399], [4.928, 2.655, 10.989], [1.53, 7.242, 10.156], [2.197, 10.08, 10.308], [9.18, 1.547, 6.171], [5.28, 10.082, 10.217], [6.654, 5.392, 6.426], [1.077, 3.65, 11.787], [2.289, 9.873, 11.91], [1.204, 1.643, 8.923], [1.007, 0.147, 12.604], [8.112, 7.294, 12.598], [5.571, 1.527, 11.97], [9.107, 4.614, 12.143], [7.882, 5.614, 7.432], [3.874, 9.891, 6.456], [2.011, 6.292, 8.921], [0.159, 6.72, 12.416], [6.413, 6.28, 10.076], [5.508, 2.968, 6.288], [2.588, 5.771, 12.064], [10.183, 0.298, 5.822], [0.75, 9.684, 6.385], [4.953, 0.424, 5.753], [7.742, 7.177, 9.696], [9.308, 1.839, 7.77], [2.402, 4.388, 11.227], [10.176, 0.054, 10.312], [3.659, 3.45, 11.583], [0.666, 5.363, 5.313], [6.073, 1.426, 6.435], [3.725, 6.947, 6.618], [9.153, 5.271, 6.587], [5.13, 4.514, 8.426], [2.24, 4.826, 9.65], [10.003, 3.394, 11.493], [10.303, 4.247, 6.128], [4.221, 5.457, 6.161], [9.871, 3.323, 9.881], [0.989, 0.087, 9.337], [8.929, 9.856, 12.471], [6.314, 4.75, 9.51], [3.804, 10.355, 8.02], [9.592, 1.946, 12.125], [2.442, 7.147, 5.682], [4.506, 8.368, 6.381], [0.769, 9.697, 8.018], [0.193, 8.203, 5.919], [7.759, 8.809, 12.027], [6.343, 9.457, 12.526], [7.91, 7.113, 8.082], [4.909, 0.551, 8.97], [2.159, 8.353, 12.445], [7.689, 4.542, 8.653], [4.38, 1.928, 9.649], [3.37, 6.848, 8.215], [3.753, 10.299, 12.424], [9.062, 6.463, 10.33], [10.025, 0.398, 11.891], [0.912, 6.56, 24.249], [0.903, 2.557, 22.681], [0.911, 5.083, 22.865], [4.41, 1.306, 24.261], [9.687, 8.754, 21.045], [2.461, 10.355, 19.337], [2.661, 5.409, 24.681], [4.332, 2.155, 17.376], [5.622, 3.317, 16.604], [2.718, 6.531, 20.949], [6.159, 3.969, 23.155], [6.162, 0.157, 24.687], [0.908, 1.302, 24.26], [7.908, 10.336, 22.866], [8.087, 8.757, 18.804], [2.573, 9.045, 21.029], [1.178, 3.562, 18.78], [3.99, 3.687, 18.809], [2.512, 5.233, 19.421], [4.434, 2.683, 20.526], [7.91, 6.558, 24.251], [4.406, 7.806, 22.673], [0.91, 10.338, 22.859], [0.695, 3.064, 16.896], [2.658, 2.599, 24.635], [7.905, 2.559, 22.675], [4.081, 9.246, 15.844], [6.269, 10.02, 18.821], [6.162, 7.848, 24.629], [7.909, 1.307, 24.259], [4.411, 10.334, 22.872], [2.66, 3.967, 23.159], [2.638, 3.854, 21.028], [5.194, 1.382, 19.19], [0.868, 6.309, 19.176], [5.794, 5.123, 14.115], [6.159, 9.22, 23.157], [9.659, 9.223, 23.145], [9.668, 10.354, 18.355], [0.935, 2.529, 20.547], [2.782, 1.396, 20.586], [4.41, 6.553, 24.256], [2.653, 7.851, 24.626], [9.652, 2.603, 24.637], [7.905, 7.808, 22.666], [0.974, 7.77, 20.56], [10.117, 9.385, 16.721], [9.661, 5.414, 24.679], [4.409, 5.082, 22.866], [0.393, 0.844, 19.728], [9.66, 7.854, 24.616], [4.378, 7.662, 20.359], [4.406, 2.555, 22.676], [2.658, 9.22, 23.151], [7.815, 0.731, 18.493], [9.701, 3.589, 20.969], [8.84, 6.188, 20.153], [6.157, 6.654, 20.121], [7.834, 7.821, 20.565], [9.661, 0.159, 24.677], [6.16, 5.407, 24.679], [4.216, 9.295, 19.09], [2.55, 0.915, 17.608], [7.99, 4.414, 20.257], [2.655, 0.157, 24.68], [3.658, 1.716, 15.119], [7.909, 5.086, 22.864], [0.912, 7.808, 22.662], [6.157, 2.6, 24.63], [9.658, 3.971, 23.16], [6.131, 3.784, 20.993], [10.071, 1.547, 17.229], [1.677, 10.134, 15.654], [5.89, 8.695, 17.094], [1.449, 2.15, 15.028], [7.737, 2.337, 16.708], [9.655, 4.896, 15.849], [2.761, 3.366, 16.3], [9.533, 3.624, 15.608], [8.795, 5.76, 15.638], [5.757, 5.49, 17.691], [6.195, 9.198, 20.829], [0.297, 5.154, 16.471], [3.863, 6.504, 18.708], [6.431, 4.156, 14.11], [7.804, 4.172, 18.396], [7.078, 3.193, 14.077], [0.961, 9.01, 18.931], [5.39, 0.294, 16.878], [5.061, 9.518, 16.532], [2.663, 2.406, 15.376], [9.726, 7.14, 17.584]]}, "structure_after_r2SCAN": {"cell_angstrom": [10.5, 10.5, 30.0], "elements": "O Si O O O Si Si Si Si O O Si O O Si O O Si O O O Si O O O O O Si Si Si O O O O O Si O Si O Si O O O Si Si O O O Si Si O O Si O Si O O O O O O Si O O Si O O O O O O Si Hf O O Hf O Hf O Hf O O Hf O Hf O O O O O Hf Hf Hf O O Hf O O O Hf O Hf O Hf O O O O Hf Hf Hf Hf O Hf O O O Hf O O O O O Hf O Hf O O O O Hf O O O O Hf O O O O O Hf O O Sr O O Sr C O O O Sr O O O C O O O O C C Sr", "tags": "00010110100001111010110111100011010001011100000110011110100001100101011122221121112222111111222122112222111122111222211221212211111221112122221111111111111111111111", "positions_angstrom": [[9.705, 2.914, 5.395], [5.353, 4.503, 6.805], [2.316, 9.972, 5.919], [6.15, 3.684, 10.686], [0.91, 6.389, 7.735], [9.216, 6.264, 11.954], [5.26, 10.446, 11.812], [0.956, 6.766, 6.136], [1.631, 7.033, 11.749], [6.154, 0.969, 8.001], [7.594, 1.298, 5.833], [10.492, 2.656, 8.545], [0.578, 3.699, 7.449], [7.654, 8.64, 10.391], [4.936, 2.653, 10.976], [1.537, 7.253, 10.14], [2.209, 10.089, 10.288], [9.18, 1.547, 6.171], [5.277, 10.084, 10.215], [6.654, 5.392, 6.426], [1.093, 3.666, 11.754], [2.301, 9.892, 11.892], [1.204, 1.643, 8.923], [1.014, 0.156, 12.574], [8.119, 7.32, 12.599], [5.602, 1.531, 11.938], [9.13, 4.634, 12.121], [7.882, 5.614, 7.432], [3.874, 9.891, 6.456], [2.011, 6.292, 8.921], [0.184, 6.757, 12.389], [6.419, 6.28, 10.072], [5.508, 2.968, 6.288], [2.612, 5.787, 12.045], [10.183, 0.298, 5.822], [0.75, 9.684, 6.385], [4.953, 0.424, 5.753], [7.75, 7.182, 9.702], [9.308, 1.839, 7.77], [2.422, 4.401, 11.22], [10.173, 0.054, 10.299], [3.68, 3.466, 11.56], [0.666, 5.363, 5.313], [6.073, 1.426, 6.435], [3.725, 6.947, 6.618], [9.153, 5.271, 6.587], [5.13, 4.514, 8.426], [2.251, 4.829, 9.636], [10.021, 3.412, 11.489], [10.303, 4.247, 6.128], [4.221, 5.457, 6.161], [9.876, 3.334, 9.87], [0.988, 0.088, 9.338], [8.914, 9.885, 12.445], [6.317, 4.752, 9.512], [3.804, 10.355, 8.02], [9.614, 1.959, 12.106], [2.442, 7.147, 5.682], [4.506, 8.368, 6.381], [0.769, 9.697, 8.018], [0.193, 8.203, 5.919], [7.756, 8.821, 12.021], [6.336, 9.457, 12.517], [7.91, 7.113, 8.082], [4.909, 0.551, 8.97], [2.211, 8.369, 12.407], [7.689, 4.542, 8.653], [4.374, 1.926, 9.638], [3.37, 6.848, 8.215], [3.75, 10.35, 12.41], [9.065, 6.479, 10.345], [10.028, 0.409, 11.88], [1.371, 7.313, 23.794], [1.362, 3.311, 22.226], [1.371, 5.836, 22.41], [4.869, 2.059, 23.806], [10.136, 9.529, 20.453], [2.994, 11.131, 18.95], [3.12, 6.163, 24.226], [4.886, 2.858, 16.895], [6.249, 3.992, 16.246], [3.124, 7.264, 20.489], [6.618, 4.722, 22.7], [6.621, 0.911, 24.233], [1.367, 2.056, 23.806], [8.367, 11.09, 22.412], [8.403, 9.359, 18.371], [3.039, 9.793, 20.592], [1.64, 4.192, 18.347], [4.435, 4.413, 18.308], [2.91, 5.946, 18.953], [4.879, 3.446, 20.064], [8.369, 7.312, 23.797], [4.865, 8.56, 22.219], [1.369, 11.091, 22.405], [1.409, 3.343, 16.536], [3.118, 3.353, 24.18], [8.364, 3.313, 22.22], [4.419, 9.901, 15.556], [6.727, 10.695, 18.408], [6.621, 8.602, 24.174], [8.368, 2.061, 23.804], [4.87, 11.087, 22.417], [3.119, 4.721, 22.704], [3.099, 4.612, 20.565], [5.631, 2.098, 18.763], [1.276, 7.048, 18.721], [6.076, 4.843, 13.486], [6.618, 9.974, 22.702], [10.118, 9.977, 22.69], [10.097, 10.795, 18.082], [1.392, 3.207, 20.128], [3.254, 2.149, 20.212], [4.869, 7.307, 23.801], [3.112, 8.605, 24.171], [10.111, 3.357, 24.182], [8.364, 8.562, 22.212], [1.441, 8.528, 20.073], [10.389, 9.66, 16.519], [10.12, 6.168, 24.224], [4.868, 5.836, 22.411], [0.859, 1.511, 19.366], [10.119, 8.608, 24.161], [4.797, 8.369, 19.934], [4.865, 3.309, 22.221], [3.117, 9.973, 22.696], [8.315, 1.376, 18.163], [10.184, 4.312, 20.53], [9.275, 6.877, 19.782], [6.563, 7.362, 19.717], [8.234, 8.496, 20.15], [10.12, 0.913, 24.222], [6.619, 6.161, 24.225], [4.684, 10.013, 18.674], [2.948, 1.792, 17.214], [8.472, 5.092, 19.859], [3.114, 0.911, 24.225], [4.419, 2.321, 14.642], [8.368, 5.84, 22.409], [1.371, 8.562, 22.208], [6.616, 3.354, 24.175], [10.117, 4.724, 22.705], [6.583, 4.515, 20.52], [10.682, 1.838, 16.78], [1.913, 10.519, 15.574], [6.308, 9.324, 16.671], [2.158, 2.42, 14.585], [8.385, 3.013, 16.418], [10.348, 5.182, 15.384], [3.333, 3.931, 15.69], [10.306, 3.9, 15.125], [9.449, 5.986, 15.061], [6.17, 6.16, 17.329], [6.64, 9.912, 20.422], [0.88, 5.511, 16.121], [4.279, 7.216, 18.276], [6.721, 3.913, 13.709], [8.379, 4.984, 17.965], [7.4, 2.979, 13.865], [1.601, 9.766, 18.432], [5.818, 0.927, 16.501], [5.454, 10.154, 16.17], [3.325, 2.871, 14.859], [9.923, 7.362, 17.198]]}, "run_times": ["melt and quench of 2 cells with the learned potential PET-MAD, 64 runs (164 atoms): 3,120 to 6,365 s each on 4 vCPUs (AMD EPYC, Intel Xeon).", "r²SCAN relaxation, 126 runs (164 atoms): 110 to 1,113 s each on 16 vCPUs (AMD EPYC, Intel Xeon).", "HSE06 single point, 4 runs (164 atoms): 417 to 576 s each on 16 vCPUs (AMD EPYC)."]}